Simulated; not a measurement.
{"formula": "Cs2LiPa2Se6", "space_group": "C2/m", "property": "band gap", "method": {"name": "HSE06, without phonons or spin–orbit coupling", "program": "dft", "known_error": "We have no test on such magnets, and in our tests on four magnetic dioxides of actinides HSE06 missed the measured gap by 0.3 eV on average."}, "notes": ["The least direct gap is taken within one spin.", "HSE06's band edges were sought on its k-mesh, at points where the ground state's bands lie at or near their edges, and where its own levels pointed to a narrower gap. So a place that symmetry doesn't fix is usually taken from those bands, and is only rough.", "HSE06 with spin–orbit coupling isn't set up here for magnets.", "Spin–orbit coupling, which is left out, splits a partly filled f shell, and may change this gap markedly.", "Coordinates of k are in the reciprocal axes of the conventional cell.", "The remaining notes are on the crystal's structure and ground state.", "Few compounds of Pa have been made, so a missing competing phase is likelier than usual.", "A partly filled 5f shell has several states in r²SCAN, and a calculation can end in one that is up to 0.1 eV per atom above the lowest, with another gap and another ranking of the magnetic orders.", "r²SCAN puts the filled 5f levels of protactinium too high and the empty ones too low, so the real gap may be much wider than r²SCAN's.", "The ground state's two gaps alone don't show whether spin–orbit coupling has inverted the bands.", "r²SCAN+rVV10 can choose the wrong magnetic order, or give one to a crystal that really has none."], "caution": "The crystal's structure or ground state is in some doubt; see the notes after the results.", "structure": {"cell": {"a": 7.233, "b": 12.336, "c": 8.721, "beta": 104.4}, "sites": [["Cs", "4g", 0, 0.1627, 0], ["Li", "2c", 0, 0, 0.5], ["Pa", "4h", 0, 0.3367, 0.5], ["Se", "4i", 0.2901, 0, 0.311], ["Se", "8j", 0.229, 0.173, 0.6807]], "relaxed_in": "r²SCAN+rVV10", "starting_structure": "a calculated one from the Alexandria database"}, "values": {"band_gap_eV": 1.02, "gap_type": "indirect", "valence_top_at": "zone-boundary point k = (0, 1, 0)", "conduction_bottom_at": "near k = (0, 0.67, 0.33)", "least_direct_gap_eV": 1.07, "least_direct_gap_at": "near k = (0, 0.67, 0.33)", "band_gap_with_spin_orbit_eV": null, "sizes_of_the_largest_moments_within_atomic_spheres_μB": {"Pa": 0.49}}, "ground_state": {"method": "r²SCAN+rVV10", "program": "dft", "energy_above_hull_meV_per_atom": 49, "band_gap_eV": 0.42, "band_gap_with_spin_orbit_eV": 0.27, "magnetic_order": "ferromagnetic", "kind_of_order_is_decided_in_this_method": false}, "notes_on_the_results": {"notes": ["Both edges belong to the majority spin.", "The remaining notes are on the crystal's structure and ground state.", "The ground state's moments on protactinium are the spins alone, without the orbital moments that spin–orbit coupling brings. The real moments on protactinium, and their order, may be quite different, or they may vanish.", "The magnetic order is undecided, since the lowest states are too close to rank with confidence."]}, "run_times": {"this_property": ["HSE06 single point with band energies, 2 runs (11 atoms, 3×3×3 k-mesh, bands at 7 k-points, spin-polarised): 7.4 to 10 min each on 16 vCPUs (Intel Xeon).", "PBEsol+U single point, 2 runs (11 atoms, 8 k-points, spin-polarised): 35 to 61 s each on 4 vCPUs (Intel Xeon).", "PBEsol+U search for the lowest filling of the orbitals (11 atoms, 8 k-points, spin-polarised, light settings): 78 s on 4 vCPUs (Intel Xeon).", "Together these used 4.8 vCPU-hours."]}}